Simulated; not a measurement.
{"formula": "SrCaZnP2", "space_group": "Cmc2_1", "property": "point defect", "of": {"defect": "Li on Ca's site"}, "method": {"name": "HSE06 supercell at one k-point, with the atoms held where r²SCAN left them after a search in PBEsol, and corrected for its size", "program": "VASP 6.6.1, with our DFT code for the band gap and the permittivities, and pydefect 0.10.1 for the correction"}, "notes": ["Charges from +1 to −1 were calculated, in a supercell of 50 atoms whose images lie 11.0 Å apart. There, at one mean-value k-point, away from Γ, VASP relaxed ten defect structures with PBEsol, and then, with r²SCAN, the best at each charge that the defect held. A relaxation stops, often at its first step in the second functional, once it is predicted to gain under 4 meV more in the first or 8 meV in the second, and that gain is counted. One that runs out of steps may have up to 50 meV left. The size correction (after Kumagai and Oba) uses a static permittivity of 15.1 to 17.3 by axis.", "Only the nearest neighbours are listed, so longer bonds may be left out.", "A shallow level's depth isn't the hybrid's own, since the model takes its mass and permittivity from the study in r²SCAN."], "caution": "Some of these results are doubtful; see the notes after them.", "values": {"host_band_gap_eV": 1.0, "stable_charges": [0, -1], "transition_levels": [{"charges": "0/-1", "above_valence_band_eV": 0.02, "below_conduction_band_eV": 0.98, "kind": "shallow acceptor"}]}, "structure": {"cell": {"a": 4.075, "b": 16.369, "c": 7.348}, "sites": [["Sr", "4a", 0, 0.0315, 0], ["Ca", "4a", 0, 0.2065, 0.33], ["Zn", "4a", 0, 0.3789, 0.1061], ["P", "4a", 0, 0.171, 0.7285], ["P", "4a", 0, 0.4235, 0.7988]], "relaxed_in": "r²SCAN", "starting_structure": "a calculated one, made by putting other elements into a structure from the Materials Project or the Crystallography Open Database and relaxing it with the learned potential PET-OMat"}, "ground_state": {"method": "r²SCAN", "program": "our DFT code", "energy_above_hull_meV_per_atom": 62, "magnetic_order": "none"}, "notes_on_the_results": {"notes": ["VASP then ran HSE06 on three of the defect's structures and on the perfect cell, with the atoms held. Those are the states that were stable in r²SCAN or might become so, and the hybrid hasn't tested any other charge. The valence-band top is the perfect cell's highest level, moved by r²SCAN's step from its k-point to the true top, and the gap of 1.0 eV is HSE06's by our DFT code.", "As the Fermi level rises through the gap, the defect's charge goes from 0 to −1. (0/−1) is shallow: no deeper state of its hole was found, and a hydrogen-like model with a calculated band mass of 0.39 free-electron masses binds it by roughly 0.021 eV. No positive state was found to be stable in the gap (though the crossing (+1/−1) lies only 0.11 eV inside the valence band).", "Counting from the valence-band top, the study from r²SCAN's energies, in the same gap, has (0/−1) shallow, about 0.021 eV from the valence-band top by a hydrogen-like model.", "At a charge of −1, it has 5 P at 2.85 to 3.13 Å and 3 Zn at 2.93 to 3.38 Å, where Ca had 5 P at 2.95 to 2.98 Å and 3 Zn at 3.20 to 3.27 Å.", "In HSE06 some of the charge is in a band at a charge of 0, so that state is left out.", "These further numbers aren't settled. A state at a charge of 0 isn't counted, since some of the charge is in a band. If it is counted, then by HSE06's own states, at +1, 0 and −1, (0/−1) lies 0.12 eV inside the valence band. The energy of so spread a hole depends on the cell. At its one k-point, the perfect crystal's highest filled level lies 0.37 eV below the valence-band top, and the hole gains up to 0.11 eV by exchange with itself.", "The remaining notes are on the crystal's structure and ground state.", "The crystal lies 62 meV per atom above another structure of this formula, one from OQMD in space group Cmc2_1 too but with its atoms arranged differently.", "At its size, the gap in r²SCAN is typically 20 to 40% too narrow, by our tests, and can be under half the real one."], "on_the_method": {"known_error": "Only two deep acceptors' levels were checked, which were 0.06 and 0.13 eV deeper than measured."}}, "run_times": {"this_property": ["Our DFT code, r²SCAN single point (10 atoms, 48 k-points): 10 s on 4 vCPUs (AMD EPYC).", "Our DFT code, HSE06 single point with band energies (10 atoms, 80 k-points, bands at 2 k-points): 1.7 min on 16 vCPUs (AMD EPYC).", "Our DFT code, r²SCAN single point with band energies (10 atoms, 80 k-points, bands at 4 k-points): 14 s on 4 vCPUs (AMD EPYC).", "Our DFT code, r²SCAN DFPT Γ-point phonons, permittivity and Born charges with their ground state (10 atoms, 120 k-points, 630-point k-mesh for the density and further k-points of its own for the field's response): 1.8 min on 16 vCPUs (AMD EPYC).", "pydefect, finite-size charge corrections, 11 runs: 2 to 4 s each on 4 vCPUs, summing to 28 s.", "Its runs, timed or not, include those on the perfect crystal, and the semilocal search for the defect's structures."]}}